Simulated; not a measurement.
{"formula": "Y3Rh2Ir", "space_group": "P-3m1", "property": "relaxed structure and formation energy", "method": {"name": "r²SCAN", "program": "our DFT code", "known_error": "On alloys and other crystals with few anions or none in our tests, it missed measured formation enthalpies by 0.05 eV per atom and volumes by 1.5% on average. Its competing phases and elements may have used any of our builds. Put on one zero, their energies agreed within 0.13 meV per atom in nine of ten, but about one magnetic run in fifty ended in another state."}, "notes": ["A learned potential took the relaxation's first steps, and DFT finished it. No distortion of lower symmetry was looked for, except any that an order of spins or orbitals brings, so the crystal may be unstable against one.", "The values with spin–orbit coupling rest on a further run, with no atom moved. All the others leave it out. In our tests on six compounds, our DFT code and VASP differed by 0.01 eV per atom on average in the coupling's effect on the formation energy.", "The hull is built from a list of measured and predicted phases of these elements, in the same method. Most of those were relaxed by a learned potential and then loosely by DFT, which in a few left the potential's cell as it was.", "In our tests the cohesive energies of 22 transition metals missed by 0.4 eV per atom on average, and a compound carries its elements' errors in proportion.", "The states at the Fermi level are averaged over about 0.1 eV.", "A label such as Y1 counts that element's sites, in the structure's order.", "The formation energy is relative to hcp Y (ferromagnetic in r²SCAN, unlike the real metal; the moments lower that metal by about 40 meV per Y atom), fcc Rh and fcc Ir.", "Our list of phases has no other structure of this formula, so none was compared."], "values": {"formation_energy_eV_per_atom": -0.886, "energy_above_hull_meV_per_atom": 0, "cohesive_energy_eV_per_atom": 5.95, "band_gap_eV": 0.0, "states_at_fermi_level_per_eV_per_atom": 0.42, "unenhanced_sommerfeld_coefficient_mJ_per_K2_per_mol_of_atoms": 0.99, "density_g_per_cm3": 9.24, "volume_Å3_per_atom": 19.92, "magnetic_order": "none", "formation_energy_with_spin_orbit_eV_per_atom": -0.875, "band_gap_with_spin_orbit_eV": 0.0, "states_at_fermi_level_with_spin_orbit_per_eV_per_atom": 0.41, "dimensions_of_bonding": 3, "is_polar": false, "nearest_neighbours_Å": {"Y–Ir": 2.95, "Y–Rh": 2.95}, "neighbours": {"Y1": "5 Rh (1 at 2.95 and 4 at 2.97 Å), 3 Ir at 2.95 Å and 6 Y (3 at 3.41 and 3 at 3.42 Å)", "Y2": "4 Rh (3 at 2.96 and 1 at 2.98 Å), 4 Ir at 2.96 Å and 6 Y (3 at 3.41 and 3 at 3.42 Å)", "Y3": "7 Rh (4 at 2.95 and 3 at 2.96 Å), 1 Ir at 2.95 Å and 6 Y (3 at 3.42 and 3 at 3.43 Å)", "Rh1": "8 Y (2 at 2.95 and 6 at 2.96 Å) and 6 Ir at 3.42 Å", "Rh2": "8 Y (6 at 2.96 and 2 at 2.97 Å) and 6 Rh at 3.40 Å", "Rh3": "8 Y (4 at 2.95, 3 at 2.97 and 1 at 2.98 Å), 3 Rh at 3.40 Å and 3 Ir at 3.43 Å", "Ir": "8 Y (4 at 2.95 and 4 at 2.96 Å) and 6 Rh (3 at 3.42 and 3 at 3.43 Å)"}, "lowest_mixture_of_other_formulas": [{"formula": "Y4Rh3Ir", "space_group": "P4/mmm", "share_of_atoms": 0.667, "formation_energy_eV_per_atom": -0.882, "structure_is_from": "Alexandria"}, {"formula": "Y2RhIr", "space_group": "Fm-3m", "share_of_atoms": 0.333, "formation_energy_eV_per_atom": -0.891, "structure_is_from": "the Materials Project"}], "energy_above_that_mixture_meV_per_atom": 0}, "structure": {"cell": {"a": 4.829, "c": 11.836}, "sites": [["Y", "2c", 0, 0, 0.2492], ["Y", "2d", "1/3", "2/3", 0.0834], ["Y", "2d", "1/3", "2/3", 0.5841], ["Rh", "1a", 0, 0, 0], ["Rh", "1b", 0, 0, 0.5], ["Rh", "2d", "1/3", "2/3", 0.335], ["Ir", "2d", "1/3", "2/3", 0.8333]], "relaxed_in": "r²SCAN", "before_relaxation": {"source": "a calculated one from the Alexandria database", "space_group": "P-3m1", "cell": {"a": 4.864, "c": 11.887}, "sites": [["Y", "2c", 0, 0, 0.249], ["Y", "2d", "1/3", "2/3", 0.0832], ["Y", "2d", "1/3", "2/3", 0.5844], ["Rh", "1a", 0, 0, 0], ["Rh", "1b", 0, 0, 0.5], ["Rh", "2d", "1/3", "2/3", 0.335], ["Ir", "2d", "1/3", "2/3", 0.8335]]}}, "notes_on_the_results": {"notes": ["The relaxed crystal is itself among the listed phases, one from Alexandria.", "No lower state came from starting with parallel or opposed spins."]}, "run_times": {"relaxation_and_ground_state": ["The learned potential PET-MAD, first guess at the structure, which DFT may not use (12 atoms): 16 s on 4 vCPUs (AMD EPYC).", "Our DFT code, r²SCAN single point, 10 runs (12 atoms): from 9 s (144 k-points, spin-polarised, light settings) to 23 s (450 k-points) on 4 vCPUs (AMD EPYC), summing to 2.5 min.", "Our DFT code, r²SCAN single point (24 atoms, 72 k-points, spin-polarised, light settings): 27 s on 16 vCPUs (AMD EPYC).", "Our DFT code, r²SCAN relaxation (12 atoms, 243 k-points, 4 steps): 10 s on 16 vCPUs (AMD EPYC).", "Our DFT code, r²SCAN single point with band energies (12 atoms, 243 k-points, bands at 139 k-points): 14 s on 16 vCPUs (AMD EPYC).", "Our DFT code, r²SCAN single point with density of states (12 atoms, 72 k-points, 576-point k-mesh for the density of states): 15 s on 4 vCPUs (AMD EPYC).", "Our DFT code, r²SCAN+SOC single point with density of states (12 atoms, 72 k-points, 576-point k-mesh for the density of states): 22 s on 16 vCPUs (AMD EPYC).", "Together these used 32 vCPU-minutes."]}}